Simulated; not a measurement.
{"formula": "LiYO2", "space_group": "P2_1/c", "property": "refractive index and optical absorption", "method": {"name": "r²SCAN by independent particles, moved to HSE06's gap, without excitons, local fields, phonons or spin–orbit coupling", "program": "dft", "known_error": "In our tests on 54 crystals with direct gaps over 1.2 eV, it missed the refractive index measured below the gap by 3% on average, while Abbe numbers were about a quarter too high, and absorption near the edge was often only half the measured."}, "notes": ["The remaining notes are on the crystal's structure and ground state.", "A real form can lie above another if it is made at high pressure or temperature. DFT can also misrank two forms, as r²SCAN puts rutile above anatase, and hcp Co above bcc.", "The gap in r²SCAN is typically 20 to 30% too narrow, by our tests."], "caution": "The crystal's structure or ground state is in some doubt; see the notes after the results.", "structure": {"cell": {"a": 6.2, "b": 6.099, "c": 6.31, "beta": 119.65}, "sites": [["Li", "4e", 0.203, 0.1596, 0.4259], ["Y", "4e", 0.2693, 0.6321, 0.5254], ["O", "4e", 0.0487, 0.6063, 0.7371], ["O", "4e", 0.4839, 0.1772, 0.1458]], "relaxed_in": "r²SCAN", "starting_structure": "a calculated one from the Materials Project"}, "values": {"refractive_index_at_long_wavelengths": 1.81, "electronic_permittivity": 3.29, "refractive_index_at_589_nm": 1.84, "refractive_index_at_589_nm_by_polarisation": {"along b": 1.83, "at 43° from a": 1.83, "at 14° from c": 1.86}, "birefringence_at_long_wavelengths": 0.023, "birefringence_at_589_nm": 0.026, "abbe_number": 44, "onset_of_direct_absorption_at_1_per_μm_eV": 6.0, "onset_above_band_gap_eV": 0.2, "onset_of_direct_absorption_at_10_per_μm_eV": 6.85, "direct_absorption_at_589_nm_per_μm": 0, "efficiency_of_an_ideal_solar_cell_0.5_μm_thick_by_direct_absorption_percent": 0.0}, "ground_state": {"method": "r²SCAN", "program": "dft", "energy_above_hull_meV_per_atom": 15, "magnetic_order": "none"}, "notes_on_the_results": {"notes": ["Every transition is moved up by 0.95 eV, which makes the least direct gap 5.80 eV, as in HSE06. That is also its band gap.", "The transition across r²SCAN's least direct gap, at Γ, is allowed: its Kane energy 2|p|²/m is 1.19 eV, as a mean over polarisations.", "Some polarisation reaches 1 per μm at 5.83 eV, and at 6.14 eV all of them do, a spread of 0.31 eV. The first polarisation lies perpendicular to the bc plane and the last at 17° from c, 72° apart.", "Up to 13 eV, the mean ε₂, smoothed, has peaks of 5.9 at 8.0 eV and 5.3 at 9.3 eV.", "The onsets share the error of HSE06's gap. In our tests on crystals other than halides to which it gave 4 to 6 eV, HSE06 missed 14 measured band gaps by 0.4 eV on average, nearly always too narrow, and 28 edges of absorption by as much, either way.", "The remaining notes are on the crystal's structure and ground state.", "The crystal lies 15 meV per atom above another structure of this formula, one built by analogy with a form of LiDyO₂, in space group Pnma."]}, "run_times": {"this_property": ["HSE06 single point with band energies (16 atoms, 3×3×3 k-mesh, bands at 8 k-points): 14 s on 16 vCPUs (AMD EPYC).", "r²SCAN single point with independent-particle optics, 2 runs (16 atoms, 96 k-points): 16 s (1 k-point for the optics, 50 empty bands) and 5.0 min (66 empty bands) on 4 vCPUs (AMD EPYC).", "Together these used 25 vCPU-minutes."]}}